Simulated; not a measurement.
{"formula": "LiAg5F8", "space_group": "C2", "property": "magnetic ordering temperature, exchange couplings and magnons", "method": {"name": "r²SCAN fit to collinear orders' energies, with a classical Monte Carlo", "program": "The DFT code and UppASD 6.0.2", "known_error": "Our tests had too few crystals with such spins to give its error."}, "notes": ["These values belong to the calculated collinear order, which may well not be the real one, and another order would have others.", "The couplings are from the energies of collinear orders, with the relaxed crystal held. 21 runs were made, in cells of up to 28 atoms. The k-meshes have 50 to 100 points.", "The Curie–Weiss temperature is much rougher than an ordering temperature, and can have the wrong sign where couplings compete.", "A coupling's neighbours are the number of such pairs that an atom of its first site has, on average.", "With the same couplings, quantum spins S would have mean-field and Curie–Weiss temperatures (S + 1)/S times as large as these classical ones.", "An element's sites are numbered as they come in the structure.", "The remaining notes are on the crystal's structure and ground state.", "r²SCAN can choose the wrong magnetic order, or give one to a crystal that really has none."], "caution": "Some of these results are doubtful; see the notes after them.", "structure": {"cell": {"a": 9.539, "b": 6.957, "c": 6.952, "beta": 126.56}, "sites": [["Li", "2a", 0, 0, 0], ["Ag", "2b", 0, 0.8988, 0.5], ["Ag", "4c", 0.1684, 0.5063, 0.9445], ["Ag", "4c", 0.214, 0.2442, 0.5304], ["F", "4c", 0.0439, 0.8172, 0.8395], ["F", "4c", 0.0933, 0.2065, 0.7848], ["F", "4c", 0.1528, 0.4643, 0.2327], ["F", "4c", 0.2494, 0.0509, 0.2759]], "relaxed_in": "r²SCAN", "starting_structure": "a calculated one from the Alexandria database"}, "values": {"neel_temperature_K": null, "mean_field_temperature_K": null, "curie_weiss_temperature_K": -40, "model_keeps_the_order": null, "magnon_bandwidth_meV": null, "mean_spins_with_what_they_induce_μB": {"Ag2": 1.0}, "chief_couplings": [{"pair": "Ag2–Ag2", "distance_Å": 3.7, "neighbours": 2, "spins": "opposed", "J_meV": -1.97}, {"pair": "Ag2–Ag2", "distance_Å": 3.72, "neighbours": 1, "spins": "opposed", "J_meV": -4.73}, {"pair": "Ag2–Ag2", "distance_Å": 4.99, "neighbours": 1, "spins": "opposed", "J_meV": 0.32}, {"pair": "Ag2–Ag2", "distance_Å": 5.9, "neighbours": 1, "spins": "opposed", "J_meV": -3.27}, {"pair": "Ag2–Ag2", "distance_Å": 5.9, "neighbours": 2, "spins": "parallel", "J_meV": -0.31}, {"pair": "Ag2–Ag2", "distance_Å": 6.44, "neighbours": 1, "spins": "opposed", "J_meV": -0.42}, {"pair": "Ag2–Ag2", "distance_Å": 6.61, "neighbours": 2, "spins": "parallel", "J_meV": 0.22}, {"pair": "Ag2–Ag2", "distance_Å": 6.95, "neighbours": 2, "spins": "parallel", "J_meV": 0.48}, {"pair": "Ag2–Ag2", "distance_Å": 6.95, "neighbours": 2, "spins": "parallel", "J_meV": -0.19}, {"pair": "Ag2–Ag2", "distance_Å": 7.43, "neighbours": 2, "spins": "opposed", "J_meV": 0.62}]}, "ground_state": {"method": "r²SCAN", "program": "dft", "energy_above_hull_meV_per_atom": 33, "magnetic_order": "antiferromagnetic", "kind_of_order_is_decided_in_this_method": false}, "notes_on_the_results": {"notes": ["They are fitted to E = −Σ J e·e over pairs of unit vectors, so a positive J favours parallel spins. There are 12 couplings, out to 7.4 Å, which take in those of longer bonds. Of the couplings, 2 are too small to tell from none, and taken as none. The fit misses the energies by 0.16 meV per spin, where those energies span 13 meV per spin. So large a misfit could hide weak couplings that matter, so the results are rough. Divalent silver is like divalent copper, for which KCuF₃ came out over four times too warm, and it has hardly been tested here.", "All of one atom's couplings add up to: Ag2 +11.2 meV. In such a sum each counts as positive where it favours this order. In the model, parallel spins lie 11 meV per spin above this order, with the structure held.", "Cooled in UppASD, the model ends in a spiral or canted state, 0.11 meV per spin below this order. That gain is 1.9% of the cooled state's energy. In that state the Ag2–Ag2 pairs at 3.72 Å that are opposed in this order have a mean cosine of −0.92, and the Ag2–Ag2 pairs at 7.43 Å that are opposed in this order have a mean cosine of +0.06. The gain is under twice what the fit misses its own energies by, so it doesn't show which state is really lower.", "In a classical Monte Carlo (UppASD) the cooled state orders at 20 K, against 44 K in mean field. Since that state isn't the collinear order that was calculated, neither of its temperatures is given as a value.", "The remaining notes are on the crystal's structure and ground state.", "The crystal's relaxation began in space group I-4 with 14 atoms in the primitive cell, and didn't keep that symmetry.", "Against the structure on which the magnetic orders were first compared, the lowest one's relaxation strains the crystal by up to 10.9% and shifts atoms by up to 0.86 Å.", "Without a U, the gap in r²SCAN of a compound with moments on an open d shell can be several times too narrow."]}, "run_times": {"this_property": ["r²SCAN single point, 20 runs (spin-polarised): from 16 s (28 atoms, 50 k-points) to 91 s (28 atoms, 75 k-points) on 16 vCPUs, summing to 14 min.", "r²SCAN single point (14 atoms, 100 k-points, spin-polarised): 1.8 min on 4 vCPUs (Intel Xeon).", "UppASD, classical Heisenberg Monte Carlo temperature scan with the model's ground state (2 spins and 16 couplings per cell, supercells of some thousands of spins): 88 s on 16 vCPUs (AMD EPYC).", "Together these used 4.3 vCPU-hours."]}}